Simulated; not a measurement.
{"property": "migration barrier of a dopant or an impurity", "host": "GeO2", "host_structure": "α-quartz", "guest": "Hf", "defect": "interstitial Hf", "charge": 4, "unpaired_electrons": 0, "choice_of_charge": "A rough first look in r²SCAN tried the charges +4, +3 and +2. This one was taken as the lowest of those over part of the gap. It needn't be the stable one at a given Fermi level.", "definition": "The highest point of the lowest path that was found on which the guest can travel without end in at least one direction, counted from the defect's lowest form (a form is a relaxed local minimum), at a fixed charge and spin. As for diffusion in equilibrium, the path needn't pass through that form, though a guest that starts there has to get out of it first. The guest may take a host atom's site while that atom stays beside it (within 3.3 Å for the lowest form, unless the path has a lower one, and about 4.7 Å on the way, or 0.3 Å more in the larger cell). It leaves out the energy to form the defect, and any trapping at others.", "method": "Plane-wave PAW DFT in our DFT code, on the host's r²SCAN lattice, with the supercell fixed and all atoms free. Forms were relaxed from many starts and joined by climbing-image elastic bands, in r²SCAN at 420 eV, in 72 sites with one mean-value k-point. The search then went on from its low forms and hops in 243 sites with the Γ point. In all it took 283 relaxations and 251 bands in r²SCAN. r²SCAN's barrier is from single points on the deciding structures, at 520 eV with one mean-value k-point. HSE06's adds to each of those the change from r²SCAN to HSE06 in the 72-site cell, where both relaxed the forms and the bands. HSE06 had no search of its own. The barrier has no spin polarisation. Single points at 420 eV, with the searches' k-points, then tested the lowest form and the highest saddle against r²SCAN's triplet and, if that lay under 2.5 eV above, against a start with opposite spins. Warnings about magnetism can come from those. A charged cell has a uniform background, and no correction, which would nearly cancel in a barrier. There is no zero-point, thermal, spin–orbit or added dispersion term.", "known_errors": "Against measured barriers of interstitials, r²SCAN missed 13 in covalent semiconductors, mostly silicon, by 0.11 eV on average (at worst 0.75 too low); 5 of H, Li and He in TiO₂, SnO₂ and In₂O₃ by 0.42 eV on average (at worst 1.15 too low); and 10 loosely measured ones, most in nitrides, by 0.43 eV on average (at worst 1.15 too low). HSE06 did about as well. None was of a halogen or in HfO₂, ZrO₂ or Al₂O₃, and a measured barrier can include trapping or be along a harder direction. The search can miss a lower form or path. A second one, with other random starts and twice the effort, moved 3 of 97 barriers by over 0.1 eV. VASP, on the same structures, came within 0.02 eV of 18 r²SCAN barriers of closed-shell defects in hosts with a gap, on average, and 0.11 at worst.", "migration_barrier_eV": {"r2SCAN": 1.11, "HSE06": 1.11}, "r2SCAN_barrier_is_for_travel": "along [0 0 1]", "directions": {"about": "These are r²SCAN's as relaxed, and those by extent count from form A. Directions and planes are in the conventional cell, and stand for their equivalents, which together may span more dimensions than one path does. All but the lowest had a lighter search, and so are upper bounds.", "r2SCAN_barriers_by_extent_of_travel_eV": {"along [0 0 1]": 1.11, "in all three dimensions": 1.65}}, "path": {"about": "Structures and energies here are r²SCAN's as relaxed, before the final single points, and energies count from form A. A letter stands for all of a form's copies by symmetry, and a hop may be taken either way. Up to five of the lowest forms are listed, with those on the path. Other atoms than those named may lie well off their sites.", "forms": {"A": {"r2SCAN_energy_eV": 0.0, "is": "Hf between the sites. Nearest to the guest are 2 O at 1.89 to 1.93 Å and 3 O at 2.15 to 2.36 Å."}, "B": {"r2SCAN_energy_eV": 0.04, "is": "Hf between the sites. Nearest to the guest are 1 O at 1.85 Å and 5 O at 2.13 to 2.31 Å."}, "C": {"r2SCAN_energy_eV": 0.24, "is": "Hf between the sites. Nearest to the guest are 2 O at 1.90 Å and 4 O at 2.24 to 2.30 Å."}, "D": {"r2SCAN_energy_eV": 0.27, "is": "Hf between the sites. Nearest to the guest are 2 O at 1.89 to 1.92 Å and 3 O at 2.24 to 2.33 Å."}, "E": {"r2SCAN_energy_eV": 0.29, "is": "Hf between the sites. Nearest to the guest are 5 O at 1.95 to 2.18 Å."}, "F": {"r2SCAN_energy_eV": 0.57, "is": "Hf between the sites. Nearest to the guest are 8 O at 2.09 to 2.39 Å."}, "G": {"r2SCAN_energy_eV": 1.02, "is": "Hf between the sites. Nearest to the guest are 1 O at 1.86 Å and 3 O at 2.07 to 2.11 Å."}}, "hops": [{"hop": 1, "between": ["A", "E"], "largest_moves": "Ge by 1.3 Å and Hf by 0.5 Å", "r2SCAN_energies_along_it_eV": [0.0, 0.08, 0.16, 0.54, 0.29]}, {"hop": 2, "between": ["E", "G"], "largest_moves": "Hf by 1.8 Å", "r2SCAN_energies_along_it_eV": [0.29, 0.54, 0.96, 1.0, 1.11, 1.02], "is_the_highest": true}, {"hop": 3, "between": ["B", "G"], "largest_moves": "Hf by 1.5 Å", "r2SCAN_energies_along_it_eV": [0.04, 0.17, 0.4, 0.85, 1.05, 1.02]}, {"hop": 4, "between": ["B", "F"], "largest_moves": "Ge by 1.4 Å", "r2SCAN_energies_along_it_eV": [0.04, 0.21, 0.95, 0.67, 0.62, 0.57]}, {"hop": 5, "between": ["F", "E"], "largest_moves": "Ge by 1.4 Å and Hf by 0.5 Å", "r2SCAN_energies_along_it_eV": [0.57, 0.66, 0.66, 0.95, 0.39, 0.3]}], "a_sequence_of_hops_that_repeats": [1, 2, 3, 4, 5, 1], "at_the_highest_saddle": "Nearest to the guest are 1 O at 1.87 Å and 3 O at 2.08 to 2.12 Å."}, "r2SCAN_as_relaxed_by_sites_in_the_supercell_eV": {"72": 1.14, "243": 1.11, "72, for the larger cell's form and saddle": 1.07}, "structures": {"about": "The cells are the host's r²SCAN ones. The atoms are those within 4.5 Å of the guest, in Å from it, as r²SCAN relaxed them. The saddle needn't lie beside the lowest form.", "space_group": "P3_121 (152)", "conventional_cell_ang": [[4.986, 0.0, 0.0], [-2.493, 4.318, 0.0], [0.0, 0.0, 5.677]], "supercell_ang": [[-7.48, 12.955, 0.0], [-7.48, -12.955, 0.0], [0.0, 8.637, 17.032]], "lowest_form": ["Hf 0.00 0.00 0.00", "O -1.53 -0.91 0.64", "O 0.92 0.06 1.70", "O -1.09 1.82 -0.36", "O 1.96 0.33 -1.06", "O -0.57 -1.18 -1.97", "O 1.28 -2.00 -0.38", "Ge 2.83 -1.17 -0.61", "Ge 0.23 -2.76 -1.65", "Ge 0.13 0.01 3.25", "Ge -2.43 1.58 -1.66", "Ge -3.25 -0.81 0.32", "O 0.99 3.18 0.78", "O -1.36 1.20 -2.99", "O -1.06 1.24 3.10", "Ge -0.64 3.51 0.29", "O -3.42 0.32 -1.04", "Ge -0.72 -0.31 -3.57", "Ge 2.86 1.81 -1.64", "O 1.64 2.91 -2.12", "O 3.71 -1.24 0.84", "O -0.65 -1.44 3.75", "O -0.85 -3.87 -0.94", "O 0.93 -0.10 -4.04", "O -3.95 -0.16 1.76", "O 3.81 2.06 -0.22", "O 1.18 -3.23 2.78", "O -3.82 -2.36 -0.22"], "highest_saddle": ["Hf 0.00 0.00 0.00", "O -0.98 -0.65 -1.46", "O 1.56 -1.38 0.06", "O 1.58 0.92 -1.00", "O -1.74 0.50 1.11", "O 0.58 1.34 1.99", "O -0.75 2.55 0.01", "Ge -0.98 2.11 1.70", "O 0.42 -1.68 2.32", "Ge 2.90 -0.30 -0.58", "Ge -0.79 -2.21 -2.35", "Ge 1.57 -2.67 1.42", "Ge -3.45 0.32 0.53", "O -1.00 -3.23 -0.94", "O 0.87 -2.07 -2.86", "Ge 1.65 2.11 -2.46", "O 3.66 0.13 0.89", "O -1.78 2.22 -2.73", "O 0.67 1.37 -3.66", "O -1.90 -2.88 1.94", "O -3.73 -1.35 0.37", "O -3.76 1.16 -0.90", "Ge -1.02 -2.17 3.27", "Ge 0.07 4.08 -0.52", "O -1.66 -0.63 3.78", "O 1.13 3.62 -1.82", "O 3.65 -0.75 -2.02", "Ge 1.62 2.03 3.36", "O 1.02 -4.17 0.82", "O -2.00 2.75 2.88"]}, "warnings_in_any_run_including_those_set_aside": {"cutoff_below_recommended": "The cutoff of 420 eV is below the recommended 500 eV.", "changed_orbitals": "An atom's p, d or f electrons moved to other orbitals or atoms between two SCF runs.", "lost_moment": "An atom or the cell lost its initial magnetic moment.", "changed_spin": "The magnetic moment of an atom or the cell changed by 0.1 Bohr magnetons between two SCF runs.", "barrier_in_doubt": "The path is highest at an end point, so it has no barrier, to the accuracy of force_tolerance.", "neb_end_point": "The first end point is at least 0.014 eV higher than another geometry on the same side of the energy maximum, so the barrier from this end point is underestimated."}, "run_times": ["a first look at one charge, with several r²SCAN relaxations side by side, in our DFT code (73 atoms): 369 s on 16 vCPUs (AMD EPYC).", "a stretch of the search, which is many r²SCAN relaxations and elastic bands, in our DFT code, 6 runs (73 to 244 atoms): 1,546 to 6,462 s each on 16 vCPUs (AMD EPYC).", "r²SCAN single point, in our DFT code, 2 runs (73 atoms): 16 to 23 s each on 16 vCPUs (AMD EPYC).", "r²SCAN single point, at the higher cutoff and on the finer mesh, in our DFT code, 8 runs (244 atoms): 45 to 79 s each on 16 vCPUs (AMD EPYC).", "relaxations in r²SCAN and then in HSE06, in our DFT code, 2 runs (73 atoms): 74 to 86 s each on 16 vCPUs (AMD EPYC).", "elastic bands in r²SCAN and then in HSE06, with their ends' relaxations, in our DFT code, 6 runs (73 atoms): 232 to 381 s each on 16 vCPUs (AMD EPYC).", "HSE06 single point, in our DFT code (73 atoms): 35 s on 16 vCPUs (AMD EPYC).", "r²SCAN single points that test a closed shell against spin-polarised states, in our DFT code, 3 runs (73 to 244 atoms): 58 to 181 s each on 16 vCPUs (AMD EPYC)."]}